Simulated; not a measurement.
{"formula": "La2WCrC3", "space_group": "Cm", "property": "plasma frequency and Fermi velocity", "method": {"name": "r²SCAN", "program": "The DFT code and BoltzTraP2 26.3.1", "known_error": "In our tests on 28 metals, its plasma frequencies missed the measured ones by 13% in the median and were mostly too high, most of all in the magnets Fe and FeSn, at 1.7 and 2.6 times the measured."}, "notes": ["BoltzTraP2 interpolated the bands from 637 irreducible k-points. The sums over the Fermi surface are at 300 K, without spin–orbit coupling. The plasma frequency is Drude's, unscreened. All electrons are taken to have one mean free path λ, which isn't calculated. Correlations that make electrons heavier are left out.", "These are the figures of the magnetic order that is given, and can change much with that order.", "The remaining notes are on the crystal's structure and ground state.", "r²SCAN puts the magnetic metals Cr, Fe and Co too low in energy beside many of their compounds, so one that has been made can seem unstable, most of all where that element is among its competing phases.", "r²SCAN can give a metal moments that are too large, or that the real one lacks, and can choose the wrong order."], "values": {"plasma_frequency_eV": 1.96, "rms_fermi_velocity_1e5_m_per_s": 2.26, "resistivity_times_mean_free_path_1e-16_ohm_m2": 31.2, "lowest_plasma_frequency_eV": 1.5, "highest_plasma_frequency_eV": 2.42, "resistivity_times_mean_free_path_along_best_axis_1e-16_ohm_m2": 21.1, "resistivity_times_mean_free_path_along_worst_axis_1e-16_ohm_m2": 48.1}, "structure": {"cell": {"a": 12.305, "b": 3.468, "c": 5.967, "beta": 118.38}, "sites": [["La", "2a", 0, 0, 0], ["La", "2a", 0.202, 0, 0.6135], ["W", "2a", 0.4357, 0, 0.477], ["Cr", "2a", 0.763, 0, 0.1098], ["C", "2a", 0.3465, 0, 0.0847], ["C", "2a", 0.6026, 0, 0.8054], ["C", "2a", 0.8501, 0, 0.5094]], "relaxed_in": "r²SCAN", "starting_structure": "a calculated one from the Open Quantum Materials Database"}, "ground_state": {"method": "r²SCAN", "program": "dft", "energy_above_hull_meV_per_atom": 56, "magnetic_order": "antiferromagnetic"}, "notes_on_the_results": {"notes": ["The plasma frequency is 2.42 eV along b, 1.86 at 21° from [101] and 1.50 at 21° from [10−1], with a root mean square of 1.96. On their own k-mesh, these sums have 0.46 states per eV and atom at the Fermi level.", "The resistivity times λ is 21.1 × 10⁻¹⁶ Ω m² along b, 35.7 at 18° from the normal to the bc plane and 48.1 at 18° from c, with a harmonic mean of 31.2."]}, "run_times": {"this_property": ["r²SCAN single point with band energies, 5 runs (14 atoms, 396 k-points, spin-polarised): from 38 s (bands at 95 k-points) to 79 s (bands at 637 k-points) on 16 vCPUs, summing to 5.0 min.", "BoltzTraP2, band interpolation and Boltzmann transport, 3 runs (14 atoms, 12 bands): from 3 s (95 irreducible k-points) to 4 s (637 irreducible k-points) on 4 vCPUs (AMD EPYC), summing to 10 s.", "Together these used 81 vCPU-minutes."]}}